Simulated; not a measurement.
{"formula": "InTa3S6", "space_group": "P6_3/mcm", "property": "optical response and colour of a metal", "method": {"name": "r²SCAN", "program": "dft", "known_error": "In our tests on 21 metals, its reflectance near 633 nm missed the measured one by 4 percentage points in the median, but by 19 to 28 in copper, TiN and AuAl₂, and in an earlier test by 38 in VN."}, "notes": ["The spectrum is that of independent particles, without local fields or spin–orbit coupling. The free electrons' damping isn't calculated, but taken as 0.1 eV. The transitions between bands are smeared by 0.1 eV, and their lifetimes, which would smooth peaks and dips, are left out.", "A reflectance is a flat surface's at normal incidence, and the colour is that of its mirror reflection in daylight. They and ε are means over polarisations. The film is free-standing and has that mean ε, and the sunlight is AM1.5G. The sphere is far smaller than the wavelength, and a value for a range is a mean over photon energy.", "The lowest plasmon is taken as the first energy at which ε₁ rises through zero with an ε₂ under 2, or under 5 if that zero is sharp. The strongest peak of energy loss can lie far higher."], "structure": {"cell": {"a": 5.784, "c": 15.856}, "sites": [["In", "2b", 0, 0, 0], ["Ta", "2a", 0, 0, 0.25], ["Ta", "4c", "1/3", "2/3", 0.25], ["S", "12k", 0.3333, 0, 0.1522]], "relaxed_in": "r²SCAN", "starting_structure": "a guess, made by putting other elements into another crystal's structure, and relaxing or resizing it with learned potentials"}, "values": {"unscreened_plasma_energy_of_free_electrons_eV": 2.67, "least_unscreened_plasma_energy_over_polarisations_eV": 0.99, "polarisation_of_plasmon_and_onset": "across c", "lowest_plasmon_eV": 1.08, "interband_onset_eV": null, "width_of_clear_window_above_plasmon_eV": 0.84, "reflectance_percent": {"450 nm": 31, "550 nm": 28, "633 nm": 24, "650 nm": 24}, "permittivity_at_633_nm": {"ε1": 8.6, "ε2": 1.1}, "interband_ε2": {"0.5 eV": 3.3, "0.75 eV": 6.0, "1 eV": 2.1, "1.25 eV": 0.83, "1.5 eV": 0.49, "2 eV": 1.2, "3 eV": 7.8, "5 eV": 10}, "colour_CIELAB": {"L*": 60, "a*": -2, "b*": -5, "C*": 6}, "sunlight_absorbed_by_an_opaque_piece_percent": 71, "daylight_through_a_10_nm_film_percent": 66, "width_of_hyperbolic_range_eV": 0.3, "absorption_of_a_small_sphere_in_water_um2_per_um3": {"400 to 700 nm": 4.8, "700 to 1350 nm": 6.8}, "mean_interband_ε2_from_800_to_2500_nm": 2.5}, "ground_state": {"method": "r²SCAN", "program": "dft", "energy_above_hull_meV_per_atom": 0, "magnetic_order": "none"}, "notes_on_the_results": {"notes": ["The free electrons' plasma energy is 2.67 eV (3.2 across c and 1.0 along c). The plasmon is given for light polarised across c, where the crystal conducts best. With the transitions between bands, the lowest plasmon lies at 1.08 eV, where that polarisation's ε₁ rises through zero and ε₂, with the free electrons' part, is 1.4. By axis, the lowest plasmons are: 1.08 eV across c and none under 8 eV (a zero at 0.23 eV is too damped) along c.", "Up to 8 eV, the mean ε₂ of the transitions between bands has local peaks of 6.2 at 0.8 eV, 8.3 at 3.2 eV and 12 at 5.4 eV. For light polarised across c, the ε₂ of the transitions between bands is already over 1 at 0.3 eV, the lowest energy that is looked at, so no onset is given. But it falls under 1 higher up. Counting only energies below 5 eV, it stays there longest from 0.71 eV, and that stretch ends at 1.92 eV. It stays under 1 from the plasmon up to 1.92 eV, which is a clear window of 0.84 eV.", "Between 0.5 and 5 eV, a small sphere of it in water absorbs with its most prominent peak at 0.93 eV, where its cross-section for each volume is 37 μm² per μm³ and ε is −3.2 + 1.9i for the polarisation that absorbs most. The sphere's plasmon needs ε₁ near −3.5 and a small ε₂.", "From 0.39 eV to 0.69 eV the crystal is hyperbolic: ε₁ is negative for one polarisation and positive for another, and in both larger in size than ε₂. The loss matters least at 0.48 eV, where ε is −34 + 11i across c and 11 + 6.2i along c. Its lower end is set by the positive ε₁, and just beyond it ε is 6.3 + 6.5i along c. Its upper end is set by the positive ε₁, and just beyond it ε is 13 + 13i along c."]}, "run_times": {"this_property": ["r²SCAN single point with independent-particle optics (20 atoms, 192 k-points, 249 bands, k·p interpolation between the k-points): 4.2 min on 4 vCPUs (Intel Xeon)."]}}